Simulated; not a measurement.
{"formula": "C12H18MoN6O3", "space_group": "R-3", "property": "electric field gradients and quadrupole couplings", "method": {"name": "r²SCAN+rVV10", "program": "dft", "known_error": "In our tests on 74 crystals, 83 quadrupole couplings of various elements lay typically 10% from the measured ones, and within 25% four times in five, though small ones can be far off."}, "notes": ["The gradients are for atoms at rest. Vzz is the tensor's principal value of largest size. A coupling is the size of eQVzz/h, for the isotope's tabulated quadrupole moment Q (Stone, IAEA, INDC(NDS)-0833, 2021). A site's number counts its element's sites in the structure's order.", "Our tests had no ²H, and no ¹⁴N in a molecule. Where water or a CH₃, NH₃ or NH₄ group turns, a measured coupling is an average, and can be far smaller.", "The remaining notes are on the crystal's structure and ground state.", "In a crystal of molecules, the gap in r²SCAN+rVV10 was typically 35 to 45% narrower than by G₀W₀ in our tests."], "structure": {"cell": {"a": 11.027, "c": 19.98}, "sites": [["Mo", "6c", 0, 0, 0.2162], ["C", "18f", 0.0103, 0.4795, 0.7162], ["C", "18f", 0.0463, 0.7697, 0.1357], ["C", "18f", 0.0373, 0.2039, 0.0806], ["C", "18f", 0.0576, 0.8254, 0.4037], ["O", "18f", 0.0832, 0.9154, 0.7494], ["N", "18f", 0.0341, 0.4429, 0.2483], ["N", "18f", 0.0793, 0.9031, 0.1346], ["H", "18f", -0.0074, 0.525, 0.0738], ["H", "18f", 0.0226, 0.3073, 0.8286], ["H", "18f", 0.0451, 0.5768, 0.3282], ["H", "18f", 0.071, 0.8614, 0.9323], ["H", "18f", 0.0518, 0.8601, 0.3533], ["H", "18f", 0.0778, 0.9088, 0.4393]], "relaxed_in": "r²SCAN+rVV10", "starting_structure": "a measured one from the Crystallography Open Database"}, "values": {"sites": {"Mo": {"Vzz_1e21_V_per_m2": 11.3, "asymmetry": 0.0, "isotope": "95Mo", "quadrupole_coupling_size_MHz": 5.99, "highest_NQR_line_MHz": 1.8}, "C1": {"Vzz_1e21_V_per_m2": -2.62, "asymmetry": 0.48}, "C2": {"Vzz_1e21_V_per_m2": -2.09, "asymmetry": 0.15}, "C3": {"Vzz_1e21_V_per_m2": -2.22, "asymmetry": 0.07}, "C4": {"Vzz_1e21_V_per_m2": 3.65, "asymmetry": 0.24}, "O": {"Vzz_1e21_V_per_m2": 2.78, "asymmetry": 0.24, "isotope": "17O", "quadrupole_coupling_size_MHz": 1.72, "highest_NQR_line_MHz": 0.51}, "N1": {"Vzz_1e21_V_per_m2": -4.61, "asymmetry": 0.2, "Vzz_axis": "at 90° to its shortest bond (to C)", "isotope": "14N", "quadrupole_coupling_size_MHz": 2.28, "highest_NQR_line_MHz": 1.82}, "N2": {"Vzz_1e21_V_per_m2": -5.07, "asymmetry": 0.46, "Vzz_axis": "at 52° to its shortest bond (to C)", "isotope": "14N", "quadrupole_coupling_size_MHz": 2.51, "highest_NQR_line_MHz": 2.17}, "H1": {"Vzz_1e21_V_per_m2": 2.67, "asymmetry": 0.06, "isotope": "2H", "quadrupole_coupling_size_MHz": 0.185, "highest_NQR_line_MHz": 0.141}, "H2": {"Vzz_1e21_V_per_m2": 2.86, "asymmetry": 0.09, "isotope": "2H", "quadrupole_coupling_size_MHz": 0.198, "highest_NQR_line_MHz": 0.153}, "H3": {"Vzz_1e21_V_per_m2": 2.77, "asymmetry": 0.1, "isotope": "2H", "quadrupole_coupling_size_MHz": 0.192, "highest_NQR_line_MHz": 0.148}, "H4": {"Vzz_1e21_V_per_m2": 3.03, "asymmetry": 0.09, "isotope": "2H", "quadrupole_coupling_size_MHz": 0.209, "highest_NQR_line_MHz": 0.162}, "H5": {"Vzz_1e21_V_per_m2": 2.65, "asymmetry": 0.08, "isotope": "2H", "quadrupole_coupling_size_MHz": 0.183, "highest_NQR_line_MHz": 0.141}, "H6": {"Vzz_1e21_V_per_m2": 2.77, "asymmetry": 0.08, "isotope": "2H", "quadrupole_coupling_size_MHz": 0.192, "highest_NQR_line_MHz": 0.147}}}, "ground_state": {"method": "r²SCAN+rVV10", "program": "dft", "energy_above_hull_meV_per_atom": 179, "magnetic_order": "none"}, "notes_on_the_results": {"notes": ["By Löwdin's projections, N1's p orbital along the axis of Vzz holds 1.46 electrons, and the two across it 1.19 each on average; N2's p orbital along the axis of Vzz holds 1.50 electrons, and the two across it 1.23 each on average. These counts move charge from anions to cations, so they compare only between sites with like neighbours, and to about 0.03 electron. In our tests such counts followed large changes of a gradient, but not always those of about 10%.", "The remaining notes are on the crystal's structure and ground state.", "Its volume ends 7% smaller than in the measured structure from which it began. The calculation leaves out thermal and zero-point expansion."]}, "run_times": {"this_property": ["r²SCAN+rVV10 single point with electric field gradients (80 atoms, 4×4×4 k-mesh): 18 s on 16 vCPUs (Intel Xeon).", "r²SCAN+rVV10 single point (80 atoms, 4×4×4 k-mesh): 27 s on 16 vCPUs (Intel Xeon).", "Together these used 12 vCPU-minutes."]}}